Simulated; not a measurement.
{"material": "amorphous SiO₂/largely crystalline HfO₂ with an oxide layer of 75% Lu and 25% W", "family": "dipole layers between amorphous silica and largely crystalline hafnia", "design": {"dopant": "W", "codopant": "Lu", "share": 75}, "added_cations_1e14_per_cm2": {"Lu": 5.44, "W": 1.81}, "method": "Learned potentials made this structure. NEP89 quenched the two films, and PET-MAD relaxed them, and then, with every mass set to 25 u, melted the middle of the stack at 5000 K, held it at 3200 K for 4.5 ps, cooled it to 1400 K in 9 ps and then to 100 K, and relaxed it. r²SCAN at 500 eV (PAW, Γ point, dipole correction) then relaxed it for up to 12 steps, towards 0.12 eV/Å. Atoms tagged 0 stayed where the potentials put them, and those tagged 2 moved as one body. The undoped stacks' and crystalline oxides' values were calculated beforehand in the DFT code, with the same PAW files. A threshold shift is the vacuum step of a blank, which is the same stack with a layer of HfO₂, less this stack's.", "check_against_measurements": "This method missed its check: for six elements, differences between mean shifts were 0.32 V off, where 0.25 was allowed and predicting no change gives 0.44. That supports a large change's direction, and not its size. The other quantities are unchecked. No measured shift was compared for Lu. No measured shift was compared for W.", "limits": "There is no silicon channel, gate metal or fixed charge, and the layer was put at the interface by hand. The potentials have no explicit long-range electrostatics. PET-MAD's energies favour large dipoles more than r²SCAN's do, so it probably exaggerates differences between layers. The slab's free faces can set its gap. The melt's height is fixed by an assumed volume for each oxide, which the added thickness mostly repeats.", "note": "This is one small glass. Its step scatters from glass to glass by 0.6 to 1.2 V, depending on the layer, so only the mean of many is a prediction. A state's shares are as the DFT code divides it among the atoms, and another division would give other shares.", "zero_of_the_shifts": "The blank only adds HfO₂ to HfO₂, which should shift nothing, yet its vacuum step lies 0.26 ± 0.05 V from that of the stack with no layer, for an unknown cause. So the zero of these shifts is unsure by about that much, and those from the blank were mostly more negative than the measured ones. This layer's mean shift is negative from the blank and positive from the stack with no layer, so the calculation doesn't show which way it moves a threshold.", "threshold_shift_of_all_cells_V": {"mean": -0.104, "standard_error": 0.07, "cells": 127, "mean_from_the_stack_with_no_layer": 0.164}, "r2SCAN": {"vacuum_step_hafnia_less_silica_eV": -2.247, "slab_gap_eV": 3.138, "highest_filled_state_shares": {"Si": 0.04, "O": 0.93, "Hf": 0.0, "Lu": 0.03, "W": 0.0}, "lowest_empty_state_shares": {"Si": 0.0, "O": 0.37, "Hf": 0.03, "Lu": 0.04, "W": 0.57}, "threshold_shift_V": 0.452, "largest_force_left_eV_per_angstrom": 0.095, "dopants": {"Lu": {"effective_coordination_number": 5.52, "oxygen_bond_angstrom": 2.231, "share_of_its_oxygens_on_Si": 0.39, "share_of_its_oxygens_on_Hf": 0.46}, "W": {"effective_coordination_number": 4.64, "oxygen_bond_angstrom": 1.842, "share_of_its_oxygens_on_Si": 0.0, "share_of_its_oxygens_on_Hf": 0.6}}, "Si_O_Si_bridges": 43, "oxygens_on_one_Si": 10, "O_O_bonds": 0}, "structure_from_the_learned_potentials": {"cell_angstrom": [10.5, 10.5, 29.0], "elements": "Si O O Si O O Si O O O O O O O O O O O Si Si O Si O O O O Si Si O O Si O O Si Si O Si O Si Si O O O O Si Si O O O O O O O Si Si O O O Si Si Si O O Si O O O Si O O O Si O O O O Hf O O O O Hf O O O O Hf O O O O O O Hf O Hf O O Hf O O O O Hf Hf Hf Hf Hf O Hf Hf Hf Hf O Hf Hf Hf O Hf O O O O Hf O Hf O O O O O O O O O O Hf O O Hf O Hf O O Lu O O Lu O O O Lu Lu O O O O O W O O O Lu O Lu O W", "tags": "00100110100011011001000010011011101100100111100001101101110010010111010111121121111211222212122221221222112121112122112211122111221212221122211211111111111111111111111", "positions_angstrom": [[9.808, 4.388, 5.894], [6.827, 3.411, 7.688], [9.319, 6.445, 12.059], [0.954, 9.727, 6.342], [6.502, 7.398, 5.346], [4.895, 6.671, 9.766], [2.979, 4.479, 9.037], [2.878, 5.903, 8.25], [8.633, 7.506, 9.694], [0.759, 0.532, 5.356], [5.803, 4.938, 5.898], [9.678, 7.114, 7.35], [5.191, 5.571, 12.202], [4.131, 0.748, 11.388], [9.866, 4.404, 7.509], [2.998, 8.308, 9.132], [9.177, 1.734, 11.7], [4.779, 7.23, 7.183], [6.358, 0.833, 6.33], [8.474, 0.358, 11.068], [8.28, 4.0, 5.5], [10.03, 7.358, 5.787], [0.396, 3.266, 5.402], [7.738, 0.859, 7.229], [6.722, 4.223, 10.153], [0.888, 8.255, 5.661], [6.811, 3.658, 6.092], [9.855, 6.849, 10.55], [2.094, 9.732, 11.082], [4.859, 0.7, 7.046], [10.447, 4.048, 8.943], [3.127, 7.266, 11.579], [5.218, 4.285, 14.39], [3.263, 0.778, 7.48], [5.895, 3.42, 9.017], [3.233, 4.809, 10.624], [3.914, 7.117, 8.526], [10.159, 9.804, 7.364], [5.546, 1.506, 11.159], [6.037, 6.415, 6.541], [4.265, 3.652, 8.507], [2.196, 1.958, 15.403], [5.706, 1.916, 9.609], [1.543, 3.776, 8.889], [4.15, 6.069, 11.092], [0.844, 1.93, 6.207], [7.196, 6.24, 7.7], [6.655, 10.052, 5.349], [10.175, 5.834, 5.22], [1.512, 1.699, 11.184], [0.136, 3.583, 12.598], [2.39, 1.992, 6.77], [0.729, 7.65, 10.498], [2.679, 0.686, 10.66], [7.415, 8.677, 5.743], [9.026, 9.704, 12.028], [10.084, 5.354, 9.95], [2.991, 0.884, 9.081], [9.21, 0.554, 7.876], [8.287, 7.394, 8.118], [0.255, 2.017, 12.193], [6.299, 2.237, 5.485], [8.869, 8.301, 5.099], [2.239, 8.225, 10.586], [10.222, 1.77, 7.406], [5.382, 2.785, 12.163], [6.873, 0.599, 11.414], [5.769, 4.191, 12.867], [7.6, 8.695, 7.385], [8.889, 0.269, 9.473], [2.43, 9.941, 7.01], [9.658, 6.683, 13.666], [7.726, 3.195, 18.887], [9.575, 2.974, 9.676], [6.273, 5.659, 19.994], [6.208, 8.948, 23.89], [8.108, 1.404, 19.782], [4.45, 3.726, 16.966], [2.71, 8.951, 23.892], [9.964, 2.515, 19.602], [9.915, 7.842, 19.681], [7.772, 6.934, 16.48], [0.915, 5.063, 18.261], [4.455, 6.545, 21.887], [4.969, 2.98, 19.314], [6.679, 5.062, 16.427], [4.453, 2.548, 23.464], [9.706, 6.509, 23.849], [0.956, 9.27, 22.079], [2.706, 3.696, 23.901], [5.874, 7.421, 16.137], [6.204, 1.255, 23.835], [6.774, 2.178, 16.68], [2.707, 10.385, 22.358], [0.949, 1.3, 21.879], [6.208, 10.386, 22.362], [4.452, 1.295, 21.878], [9.643, 5.29, 20.239], [9.708, 10.39, 22.365], [9.708, 8.953, 23.896], [8.454, 9.384, 16.005], [4.458, 9.268, 22.073], [7.957, 1.299, 21.882], [4.458, 7.802, 23.468], [1.006, 1.161, 19.711], [4.575, 8.714, 16.936], [0.954, 2.548, 23.469], [4.311, 1.198, 19.871], [6.201, 3.696, 23.891], [0.975, 6.471, 19.76], [8.155, 6.666, 19.757], [9.675, 3.988, 18.236], [7.959, 7.802, 23.469], [3.397, 0.038, 17.202], [6.205, 5.136, 22.368], [2.705, 5.137, 22.374], [6.078, 4.253, 18.293], [8.383, 5.6, 18.044], [0.957, 7.804, 23.474], [9.705, 1.257, 23.839], [4.402, 5.791, 18.11], [3.251, 7.532, 16.063], [2.407, 5.022, 15.587], [9.707, 5.139, 22.375], [7.96, 6.548, 21.886], [9.58, 9.087, 18.067], [9.63, 0.063, 20.234], [6.244, 0.494, 20.158], [7.957, 4.022, 22.081], [7.961, 9.27, 22.076], [2.73, 5.329, 20.268], [2.707, 6.509, 23.845], [2.408, 7.68, 19.254], [2.702, 1.254, 23.829], [0.956, 4.023, 22.087], [6.21, 6.506, 23.839], [4.368, 5.395, 15.904], [0.895, 10.061, 15.636], [4.452, 4.019, 22.076], [7.955, 2.55, 23.468], [9.704, 3.699, 23.901], [4.18, 6.914, 19.736], [2.609, 2.42, 19.902], [0.953, 6.55, 21.891], [1.234, 7.017, 15.625], [10.126, 7.55, 16.923], [7.4, 4.096, 13.082], [8.608, 3.998, 11.21], [0.023, 8.029, 13.962], [8.319, 6.607, 14.584], [9.572, 3.58, 16.201], [0.828, 3.609, 14.725], [7.586, 3.563, 15.191], [8.277, 0.409, 17.963], [0.732, 10.326, 18.146], [0.17, 5.6, 14.32], [0.395, 1.231, 13.589], [5.797, 10.182, 16.076], [1.825, 0.728, 16.622], [4.946, 8.504, 18.828], [2.727, 10.476, 20.27], [1.339, 2.192, 17.764], [9.703, 10.039, 14.019], [8.1, 1.158, 14.743], [2.853, 3.932, 18.46], [7.749, 8.056, 18.311], [7.37, 0.492, 16.263]]}, "structure_after_r2SCAN": {"cell_angstrom": [10.5, 10.5, 29.0], "elements": "Si O O Si O O Si O O O O O O O O O O O Si Si O Si O O O O Si Si O O Si O O Si Si O Si O Si Si O O O O Si Si O O O O O O O Si Si O O O Si Si Si O O Si O O O Si O O O Si O O O O Hf O O O O Hf O O O O Hf O O O O O O Hf O Hf O O Hf O O O O Hf Hf Hf Hf Hf O Hf Hf Hf Hf O Hf Hf Hf O Hf O O O O Hf O Hf O O O O O O O O O O Hf O O Hf O Hf O O Lu O O Lu O O O Lu Lu O O O O O W O O O Lu O Lu O W", "tags": "00100110100011011001000010011011101100100111100001101101110010010111010111121121111211222212122221221222112121112122112211122111221212221122211211111111111111111111111", "positions_angstrom": [[9.808, 4.388, 5.894], [6.827, 3.411, 7.688], [9.286, 6.335, 11.985], [0.954, 9.727, 6.342], [6.502, 7.398, 5.346], [4.907, 6.669, 9.747], [2.984, 4.481, 9.034], [2.878, 5.903, 8.25], [8.64, 7.504, 9.691], [0.759, 0.532, 5.356], [5.803, 4.938, 5.898], [9.678, 7.114, 7.35], [5.254, 5.566, 12.134], [4.158, 0.679, 11.36], [9.866, 4.404, 7.509], [2.998, 8.301, 9.142], [9.181, 1.708, 11.687], [4.779, 7.23, 7.183], [6.358, 0.833, 6.33], [8.496, 0.327, 11.051], [8.28, 4.0, 5.5], [10.03, 7.358, 5.787], [0.396, 3.266, 5.402], [7.738, 0.859, 7.229], [6.706, 4.194, 10.144], [0.888, 8.255, 5.661], [6.811, 3.658, 6.092], [9.868, 6.824, 10.515], [2.088, 9.711, 11.102], [4.859, 0.7, 7.046], [10.474, 4.03, 8.921], [3.158, 7.264, 11.586], [5.083, 4.183, 14.218], [3.263, 0.778, 7.48], [5.885, 3.394, 9.002], [3.241, 4.816, 10.62], [3.914, 7.117, 8.526], [10.159, 9.804, 7.364], [5.567, 1.443, 11.101], [6.037, 6.415, 6.541], [4.265, 3.652, 8.507], [2.315, 1.792, 15.348], [5.715, 1.874, 9.559], [1.564, 3.758, 8.871], [4.173, 6.072, 11.075], [0.844, 1.93, 6.207], [7.196, 6.24, 7.7], [6.655, 10.052, 5.349], [10.175, 5.834, 5.22], [1.535, 1.671, 11.16], [0.155, 3.592, 12.491], [2.39, 1.992, 6.77], [0.745, 7.618, 10.523], [2.698, 0.647, 10.65], [7.415, 8.677, 5.743], [9.099, 9.663, 11.968], [10.116, 5.355, 9.884], [2.995, 0.865, 9.079], [9.21, 0.554, 7.876], [8.287, 7.394, 8.118], [0.261, 2.023, 12.121], [6.299, 2.237, 5.485], [8.869, 8.301, 5.099], [2.249, 8.206, 10.595], [10.222, 1.77, 7.406], [5.393, 2.733, 12.077], [6.892, 0.539, 11.372], [5.765, 4.148, 12.768], [7.6, 8.695, 7.385], [8.897, 0.258, 9.463], [2.43, 9.941, 7.01], [9.563, 6.596, 13.596], [7.684, 2.842, 18.664], [9.618, 2.962, 9.681], [6.245, 5.225, 19.75], [6.138, 8.513, 23.634], [8.012, 1.054, 19.559], [4.368, 3.431, 16.712], [2.64, 8.515, 23.636], [9.886, 2.109, 19.451], [9.823, 7.456, 19.512], [7.696, 6.498, 16.308], [0.884, 4.669, 18.041], [4.385, 6.11, 21.631], [4.923, 2.486, 19.013], [6.742, 4.642, 16.228], [4.383, 2.112, 23.208], [9.636, 6.074, 23.593], [0.886, 8.834, 21.822], [2.636, 3.261, 23.645], [5.766, 6.957, 16.051], [6.134, 0.819, 23.578], [6.733, 1.824, 16.454], [2.637, 9.95, 22.102], [0.879, 0.864, 21.623], [6.138, 9.95, 22.106], [4.382, 0.859, 21.622], [9.589, 4.874, 20.008], [9.638, 9.954, 22.108], [9.638, 8.517, 23.64], [8.815, 9.401, 15.835], [4.388, 8.832, 21.817], [7.887, 0.863, 21.626], [4.388, 7.366, 23.212], [0.95, 0.782, 19.475], [4.628, 8.435, 16.779], [0.884, 2.112, 23.213], [4.239, 0.69, 19.544], [6.131, 3.261, 23.635], [0.897, 6.098, 19.504], [8.107, 6.271, 19.508], [9.658, 3.582, 18.065], [7.889, 7.366, 23.213], [3.541, -0.076, 17.251], [6.135, 4.701, 22.112], [2.635, 4.701, 22.118], [5.98, 3.825, 18.048], [8.476, 5.259, 17.817], [0.887, 7.368, 23.218], [9.635, 0.822, 23.583], [4.366, 5.404, 17.949], [3.236, 7.356, 15.989], [2.335, 4.913, 15.364], [9.637, 4.704, 22.119], [7.89, 6.112, 21.63], [9.52, 8.817, 17.949], [9.558, -0.367, 19.936], [6.172, 0.059, 19.952], [7.887, 3.586, 21.825], [7.891, 8.835, 21.82], [2.654, 4.934, 20.029], [2.637, 6.073, 23.589], [2.344, 7.306, 19.057], [2.632, 0.819, 23.573], [0.886, 3.588, 21.83], [6.14, 6.07, 23.583], [4.296, 5.185, 15.752], [1.306, 9.77, 15.327], [4.382, 3.583, 21.82], [7.885, 2.115, 23.212], [9.634, 3.263, 23.645], [4.102, 6.544, 19.528], [2.582, 1.981, 19.678], [0.883, 6.115, 21.635], [1.218, 6.908, 15.463], [10.173, 7.322, 16.818], [7.388, 4.049, 13.028], [8.616, 4.023, 11.164], [0.077, 7.857, 13.784], [8.176, 6.77, 14.399], [9.558, 3.212, 16.031], [0.819, 3.479, 14.617], [7.664, 3.149, 14.984], [8.093, 0.046, 17.802], [0.711, 10.022, 17.826], [-0.119, 5.435, 14.379], [0.418, 1.312, 13.572], [5.921, 9.726, 15.776], [1.956, 0.484, 16.466], [4.905, 8.155, 18.676], [2.622, 10.037, 20.033], [1.221, 1.89, 17.571], [9.908, 9.931, 13.912], [8.069, 0.922, 14.468], [2.806, 3.534, 18.261], [7.696, 7.686, 18.024], [7.407, 0.185, 16.003]]}, "run_times": ["melt and quench of 2 cells with the learned potential PET-MAD, 64 runs (167 atoms): 3,317 to 6,830 s each on 4 vCPUs (AMD EPYC).", "r²SCAN relaxation, 128 runs (167 atoms): 148 to 882 s each on 16 vCPUs (AMD EPYC, Intel Xeon).", "HSE06 single point, 4 runs (167 atoms): 535 to 853 s each on 16 vCPUs (AMD EPYC, Intel Xeon)."]}